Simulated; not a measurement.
{"formula": "Sc2HfTiAs4", "space_group": "P2/m", "property": "relaxed structure and formation energy", "method": {"name": "r²SCAN", "program": "dft", "known_error": "On compounds other than oxides and halides in our tests, it missed measured formation enthalpies by 0.06 eV per atom and volumes by 1.6% on average. Its competing phases and elements may have used any of our builds. Put on one zero, their energies agreed within 0.13 meV per atom in nine of ten, but about one magnetic run in fifty ended in another state."}, "notes": ["A learned potential took the relaxation's first steps, and DFT finished it. No distortion of lower symmetry was looked for, except any that an order of spins or orbitals brings, so the crystal may be unstable against one.", "The values with spin–orbit coupling rest on a further run, with no atom moved and the spins started along c. All the others leave it out.", "The hull is built from a list of measured and predicted phases of these elements, in the same method. Most of those were relaxed by a learned potential and then loosely by DFT, which in a few left the potential's cell as it was.", "In our tests the cohesive energies of 22 transition metals missed by 0.4 eV per atom on average, and a compound carries its elements' errors in proportion.", "The states at the Fermi level are averaged over about 0.1 eV.", "A label such as Sc1 counts that element's sites, in the structure's order.", "Our list of phases has no other structure of this formula, so none was compared.", "r²SCAN can give a metal moments that are too large, or that the real one lacks, and can choose the wrong order."], "values": {"formation_energy_eV_per_atom": -1.325, "energy_above_hull_meV_per_atom": 38, "cohesive_energy_eV_per_atom": 5.15, "band_gap_eV": 0.0, "states_at_fermi_level_per_eV_per_atom": 0.35, "unenhanced_sommerfeld_coefficient_mJ_per_K2_per_mol_of_atoms": 0.81, "density_g_per_cm3": 6.55, "volume_Å3_per_atom": 19.52, "magnetic_order": "antiferromagnetic", "kind_of_order_is_decided_in_this_method": true, "net_moment_μB_per_formula_unit": 0.0, "formation_energy_with_spin_orbit_eV_per_atom": -1.325, "band_gap_with_spin_orbit_eV": 0.0, "states_at_fermi_level_with_spin_orbit_per_eV_per_atom": 0.35, "dimensions_of_bonding": 3, "is_polar": false, "nearest_neighbours_Å": {"Ti–As": 2.65, "Hf–As": 2.69, "Sc–As": 2.7}, "neighbours": {"Sc1": "6 As at 2.73 Å [ScAs₆ octahedron]", "Sc2": "6 As at 2.70 Å [ScAs₆ octahedron]", "Hf": "6 As at 2.69 Å [HfAs₆ octahedron]", "Ti": "6 As (4 at 2.65 and 2 at 2.66 Å) [TiAs₆ octahedron]", "As1": "1 Ti at 2.66 Å, 2 Hf at 2.69 Å and 3 Sc (2 at 2.70 and 1 at 2.73 Å)", "As2": "2 Ti at 2.65 Å, 1 Hf at 2.69 Å and 3 Sc (1 at 2.70 and 2 at 2.73 Å)"}, "shortest_distances_of_other_pairs_Å": {"Sc–Sc": 3.8, "Hf–Ti": 3.8, "Hf–Hf": 3.8, "Ti–Ti": 3.8, "Sc–Hf": 3.81, "Sc–Ti": 3.81}, "lowest_mixture_of_other_formulas": [{"formula": "Sc3HfAs4", "space_group": "Cmmm", "share_of_atoms": 0.667, "formation_energy_eV_per_atom": -1.502, "structure_is_from": "Alexandria"}, {"formula": "TiAs", "space_group": "P6_3/mmc", "share_of_atoms": 0.25, "formation_energy_eV_per_atom": -1.06, "structure_is_from": "the Materials Project"}, {"formula": "HfAs", "space_group": "P6_3/mmc", "share_of_atoms": 0.083, "formation_energy_eV_per_atom": -1.151, "structure_is_from": "the Materials Project"}], "energy_above_that_mixture_meV_per_atom": 38}, "structure": {"cell": {"a": 6.579, "b": 3.804, "c": 6.621, "beta": 109.53}, "sites": [["Sc", "1a", 0, 0, 0], ["Sc", "1e", 0.5, 0.5, 0], ["Hf", "1f", 0, 0.5, 0.5], ["Ti", "1g", 0.5, 0, 0.5], ["As", "2m", 0.2526, 0, 0.7459], ["As", "2n", 0.257, 0.5, 0.258]], "relaxed_in": "r²SCAN", "before_relaxation": {"source": "a calculated one from the Alexandria database", "space_group": "P2/m", "cell": {"a": 6.584, "b": 3.801, "c": 6.643, "beta": 109.39}, "sites": [["Sc", "1a", 0, 0, 0], ["Sc", "1e", 0.5, 0.5, 0], ["Hf", "1f", 0, 0.5, 0.5], ["Ti", "1g", 0.5, 0, 0.5], ["As", "2m", 0.2541, 0, 0.7457], ["As", "2n", 0.2583, 0.5, 0.2586]]}}, "notes_on_the_results": {"notes": ["Through its 6 As, Sc1 shares edges with 6 Sc, 4 Hf and 2 Ti, and corners with 6 Ti. Through its 6 As, Sc2 shares edges with 6 Sc, 2 Hf and 4 Ti, and corners with 6 Hf. Through its 6 As, Hf shares edges with 6 Sc, 2 Hf and 4 Ti, and corners with 6 Sc. Through its 6 As, Ti shares edges with 6 Sc, 4 Hf and 2 Ti, and corners with 6 Sc.", "The formation energy is relative to hcp Sc (ferromagnetic in r²SCAN, unlike the real metal; the moments lower that metal by about 40 meV per Sc atom), hcp Hf, ω-Ti (lower in r²SCAN than its usual form) and black As (not its usual form)."]}, "run_times": {"relaxation_and_ground_state": ["The learned potential PET-MAD, first guess at the structure, which DFT may not use (8 atoms): 14 s on 4 vCPUs (AMD EPYC).", "r²SCAN single point, 2 runs (8 atoms): 10 s (294 k-points, light settings) and 20 s (54 k-points, spin-polarised) on 4 vCPUs (AMD EPYC).", "r²SCAN single point, 17 runs (spin-polarised): from 9 s (8 atoms, 288 k-points, light settings) to 45 s (16 atoms, 300 k-points) on 16 vCPUs (AMD EPYC), summing to 6.0 min.", "r²SCAN relaxation, 4 runs (spin-polarised, 4 steps): from 18 s (8 atoms, 250 k-points) to 66 s (16 atoms, 300 k-points) on 16 vCPUs (AMD EPYC), summing to 3.3 min.", "r²SCAN single point with band energies (16 atoms, 300 k-points, bands at 214 k-points, spin-polarised): 87 s on 16 vCPUs (AMD EPYC).", "r²SCAN single point with density of states (16 atoms, 72 k-points, 576-point k-mesh for the density of states, spin-polarised): 36 s on 16 vCPUs (AMD EPYC).", "r²SCAN+SOC single point with density of states (16 atoms, 72 k-points, 576-point k-mesh for the density of states): 91 s on 16 vCPUs (AMD EPYC).", "Together these used 3.5 vCPU-hours."]}}